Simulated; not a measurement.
{"formula": "Ti2S3", "space_group": "C2/m", "property": "effective masses", "method": {"name": "HSE06 without spin–orbit coupling or phonons, as the bare bands' conductivity masses, averaged over each edge's carriers at 300 K", "program": "dft"}, "notes": ["HSE06 can hold up moments and open a false gap in a compound that is really a metal, as many with one d electron or a mixed valence are.", "The remaining notes are on the crystal's structure and ground state.", "The crystal lies 22 meV per atom above another structure of this formula, one built by analogy with a form of Hf₂Se₃, in space group Cc."], "caution": "Some of these results are doubtful; see the notes after them.", "structure": {"cell": {"a": 5.955, "b": 10.313, "c": 6.026, "beta": 109.14}, "sites": [["Ti", "2a", 0, 0, 0], ["Ti", "2d", 0, 0.5, 0.5], ["Ti", "4g", 0, 0.3257, 0], ["S", "4i", 0.2526, 0, 0.7553], ["S", "8j", 0.2498, 0.333, 0.7437]], "relaxed_in": "r²SCAN", "starting_structure": "a calculated one from the Materials Project"}, "values": {"electron_mass_mₑ": 0.59, "electron_mass_in_the_lightest_direction_mₑ": 0.38, "electron_mass_in_the_heaviest_direction_mₑ": 2.3, "electron_density_of_states_mass_mₑ": 0.46, "effective_density_of_conduction_states_at_300_K_per_cm3": 7.7e+18, "hole_mass_mₑ": 1.9, "hole_mass_in_the_lightest_direction_mₑ": 1.1, "hole_mass_in_the_heaviest_direction_mₑ": 9.3, "hole_density_of_states_mass_mₑ": 2.6, "effective_density_of_valence_states_at_300_K_per_cm3": 1e+20}, "ground_state": {"method": "r²SCAN", "program": "dft", "energy_above_hull_meV_per_atom": 22, "magnetic_order": "antiferromagnetic", "kind_of_order_is_decided_in_this_method": false}, "notes_on_the_results": {"notes": ["Electrons at 300 K, from the DFT code's levels in HSE06, without spin–orbit coupling, which isn't set up here for magnets. The sums are on a k-mesh of 4,000 points, calculated only where there are carriers. HSE06's levels were found at 1,394 distinct points, and give a gap of 0.33 eV.", "Over all their valleys, the conductivity mass is 0.38 mₑ along b, 0.50 at 3° from [101] and 2.26 at 4° from [10−1], with a harmonic mean of 0.59. The density-of-states mass is 0.46 mₑ, and so the complexity factor is 0.7, which is that mass over the conductivity mass's harmonic mean in all three directions, both unrounded, to the power 3/2. Among the calculated states within 0.1 eV of the edge and the valleys within 0.2 eV, the next band of its spin lies at least 0.45 eV higher at the same wavevector. At the centre of the edge's valley, the two are 0.86 eV apart.", "HSE06 can misplace one valley against another by 0.1 eV. The assured values, the least that such an error leaves, are 0.45 mₑ for the density-of-states mass and 0.7 for the complexity factor, with no valley beyond 0.2 eV moved towards the edge. Within such an error, in any valley, the conductivity mass is about 0.59 to 0.63 mₑ as the harmonic mean, 0.38 to 0.45 in the lightest direction and 1.34 to 2.32 in the heaviest.", "The magnetic cell is twice as large as the crystal's primitive cell. That folds the bands, so the next band can be the same one, brought from another wavevector.", "In these bands the largest site moment is 0.75 μB, against r²SCAN's 0.23 μB. The masses are averaged over any magnetic domains, with the moments held in their order, which a real crystal may have lost at 300 K.", "The least direct gap is only 0.52 eV. Light masses often go nearly as that gap, and then share HSE06's error in it. Their mean at 300 K can be well above the mass at the edge itself.", "Holes at 300 K, from the DFT code's levels in HSE06, without spin–orbit coupling, which isn't set up here for magnets. The sums are on a k-mesh of 2,048 points, calculated only where there are carriers. HSE06's levels were found at 1,311 distinct points, and give a gap of 0.32 eV.", "Over all their valleys, the conductivity mass is 1.08 mₑ along b, 1.86 at 5° from a and 9.35 at 5° from the normal to the ab plane, with a harmonic mean of 1.91. The density-of-states mass is 2.56 mₑ, and so the complexity factor is 1.6, which is that mass over the conductivity mass's harmonic mean in all three directions, both unrounded, to the power 3/2. Among the calculated states within 0.1 eV of the edge, the next band of its spin lies at least 0.20 eV lower at the same wavevector. At the centre of the edge's valley, the two are 0.44 eV apart.", "In these bands the largest site moment is 0.75 μB, against r²SCAN's 0.23 μB. The masses are averaged over any magnetic domains, with the moments held in their order, which a real crystal may have lost at 300 K. Among opposed moments, carriers in the magnetic shell's own bands disturb the spins as they move, which these bands leave out. That can make them several times heavier, above all with spin ½.", "HSE06's run for the gap ends with other moments than the ground state's: the net moment per formula unit goes from 0.00 to 0.50 μB and the moment on one Ti goes from 0.00 to 0.75 μB.", "The remaining notes are on the crystal's structure and ground state.", "The magnetic order is undecided, since the lowest states are too close to rank with confidence. Only some starts reach its moments, and DFT often gives such a metal moments that the real one lacks, so this one's may not be real."], "on_the_method": {"known_error": "We have no test on magnets or on so narrow a gap, and in our tests on 15 crystals without moments and with gaps over 1 eV, HSE06's electron masses were typically 10% from the measured ones, while holes' are less sure."}}, "run_times": {"this_property": ["HSE06 single point with band energies (20 atoms, 50 k-points, bands at 9 k-points, spin-polarised): 76 min on 16 vCPUs (AMD EPYC).", "HSE06 single point with band energies, 349 runs (20 atoms, 50 k-points, spin-polarised): from 8.6 min (bands at 1 k-point) to 23 min (bands at 8 k-points) on 32 vCPUs, summing to 80 h.", "PBEsol+U single point, 2 runs (20 atoms, 12 k-points, spin-polarised): 13 to 14 s each on 4 vCPUs (AMD EPYC).", "PBEsol+U search for the lowest filling of the orbitals (20 atoms, 12 k-points, spin-polarised, light settings): 8.1 min on 4 vCPUs (AMD EPYC).", "Together these used 2572 vCPU-hours."]}}